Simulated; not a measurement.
{"formula": "Cu2FeBr4", "space_group": "I-42m", "property": "effective masses", "method": {"name": "r²SCAN+U+rVV10 without spin–orbit coupling or phonons, as the bare bands' conductivity masses, averaged over each edge's carriers at 300 K", "program": "The DFT code and BoltzTraP2 26.3.1"}, "notes": ["A carrier's mass is the harmonic mean over directions.", "The distance to the next band is the least at one k-point, among the states within 0.1 eV of the edge.", "A density-of-states mass is that of one band with both spins which would hold as many carriers.", "The moments are held in their order, which a real crystal may have lost at 300 K. Another order, even of nearly the same energy, can halve or double a heavy mass.", "Values are capped at 50 mₑ. A heavier mass is only rough, and the interpolation's noise can make it far too light.", "These masses can depend strongly on the U, and with the same U two codes differed by a quarter in one of our tests. Real carriers in such a crystal may hop as small polarons, which are left out.", "Coordinates of k are in the reciprocal axes of the conventional cell.", "The remaining notes are on the crystal's structure and ground state.", "r²SCAN binds monovalent Cu in halides too weakly against divalent Cu and the metal, by 0.3 to 0.5 eV for each Cu atom in our tests against measurement. So it makes the real CuCl, CuBr and CuI unstable, and halides with less Cu too stable.", "In our tests on five chlorides and bromides, the gap in r²SCAN with a U was up to 1.5 eV too narrow.", "r²SCAN+U+rVV10 can choose the wrong magnetic order, or give one to a crystal that really has none."], "caution": "Some of these results are doubtful; see the notes after them.", "values": {"electron_mass_mₑ": 29, "electron_masses_by_direction_mₑ": {"in the ab plane": 24, "along c": "over 50"}, "electron_density_of_states_mass_mₑ": 12, "effective_density_of_conduction_states_at_300_K_per_cm3": 1e+21, "conduction_bottom_at": "Γ", "distance_to_the_next_conduction_band_of_its_spin_eV": 0.11, "distance_to_the_conduction_bottom_of_the_other_spin_eV": 0.37, "hole_mass_mₑ": 4.9, "hole_masses_by_direction_mₑ": {"in the ab plane": 3.3, "along c": "over 50"}, "hole_density_of_states_mass_mₑ": 5.1, "effective_density_of_valence_states_at_300_K_per_cm3": 2.9e+20, "valence_top_at": "zone-boundary point k = (0.5, 0.5, 0)", "distance_to_the_next_valence_band_of_its_spin_eV": 0.0, "distance_to_the_valence_top_of_the_other_spin_eV": 0.08}, "structure": {"cell": {"a": 5.642, "c": 10.969}, "sites": [["Cu", "4c", 0, 0.5, 0], ["Fe", "2a", 0, 0, 0], ["Br", "8i", 0.2529, 0.2529, 0.132]], "relaxed_in": "r²SCAN+U+rVV10 (U = 2.5 eV on Fe)", "starting_structure": "a calculated one from the Alexandria database"}, "ground_state": {"method": "r²SCAN+U+rVV10", "program": "dft", "energy_above_hull_meV_per_atom": 90, "magnetic_order": "ferromagnetic", "kind_of_order_is_decided_in_this_method": false}, "notes_on_the_results": {"notes": ["Electrons, whose edge lies at Γ: 23.8 mₑ in the ab plane and 52 along c, with a harmonic mean of 29.1. Their density-of-states mass, that of one band with both spins which would hold as many carriers as all their valleys do, is 12.0 mₑ. At the edge's own wavevector, the next band of its spin lies 0.38 eV higher. Among the states within 0.1 eV of the edge, that vertical distance falls to about 0.11 eV. The other spin's edge lies about 0.37 eV higher.", "Holes, whose edge lies at the zone-boundary point k = (0.5, 0.5, 0): 3.33 mₑ in the ab plane and 72 along c, with a harmonic mean of 4.89. Their density-of-states mass, that of one band with both spins which would hold as many carriers as all their valleys do, is 5.11 mₑ. At the edge's own wavevector, the next band of its spin lies 0.40 eV lower. Among the states within 0.1 eV of the edge, that vertical distance falls to zero. The other spin's edge lies about 0.08 eV lower.", "The gap of these bands, 1.58 eV, is well under HSE06's, 2.68, but HSE06 can overstate the gaps of such compounds, so either may be the nearer.", "The remaining notes are on the crystal's structure and ground state.", "The magnetic order is undecided, since the lowest states are too close to rank with confidence.", "The gap depends on the order: in r²SCAN+U+rVV10 and on the same k-points, another state, with opposed spins and no net moment, has a gap that is 0.11 eV wider."], "on_the_method": {"known_error": "We have no test on magnets or on bands as narrow as its electrons' and holes', whose masses depend strongly on the functional and the U, and whose real carriers often hop as small polarons."}}, "run_times": {"this_property": ["r²SCAN+U+rVV10 single point with band energies, 5 runs (7 atoms, 8×8×8 k-mesh, spin-polarised): from 7 s (bands at 38 k-points) to 35 s (bands at 320 k-points) on 16 vCPUs, summing to 91 s.", "BoltzTraP2, band interpolation and Boltzmann transport (7 atoms, 11 bands, 266 irreducible k-points): 7 s on 4 vCPUs (AMD EPYC).", "Together these used 25 vCPU-minutes."]}}